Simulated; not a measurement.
{"formula": "NiRu3Ga4", "space_group": "Pmmm", "property": "plasma frequency and Fermi velocity", "method": {"name": "r²SCAN", "program": "The DFT code and BoltzTraP2 26.3.1", "known_error": "In our tests on 28 metals, its plasma frequencies missed the measured ones by 13% in the median and were mostly too high, most of all in the magnets Fe and FeSn, at 1.7 and 2.6 times the measured."}, "notes": ["BoltzTraP2 interpolated the bands from 815 irreducible k-points. The sums over the Fermi surface are at 300 K, without spin–orbit coupling. The plasma frequency is Drude's, unscreened. All electrons are taken to have one mean free path λ, which isn't calculated. Correlations that make electrons heavier are left out."], "values": {"plasma_frequency_eV": 5.03, "rms_fermi_velocity_1e5_m_per_s": 6.35, "resistivity_times_mean_free_path_1e-16_ohm_m2": 13.2, "lowest_plasma_frequency_eV": 4.47, "highest_plasma_frequency_eV": 5.5, "resistivity_times_mean_free_path_along_best_axis_1e-16_ohm_m2": 11.4, "resistivity_times_mean_free_path_along_worst_axis_1e-16_ohm_m2": 16.1}, "structure": {"cell": {"a": 3.043, "b": 4.147, "c": 8.336}, "sites": [["Ni", "1a", 0, 0, 0], ["Ru", "1c", 0, 0, 0.5], ["Ru", "2r", 0, 0.5, 0.238], ["Ga", "1f", 0.5, 0.5, 0], ["Ga", "1h", 0.5, 0.5, 0.5], ["Ga", "2s", 0.5, 0, 0.2491]], "relaxed_in": "r²SCAN", "starting_structure": "a calculated one from the Alexandria database"}, "ground_state": {"method": "r²SCAN", "program": "dft", "energy_above_hull_meV_per_atom": 3, "magnetic_order": "none"}, "notes_on_the_results": {"notes": ["The plasma frequency is 5.50 eV along b, 5.05 along a and 4.47 along c, with a root mean square of 5.03. On their own k-mesh, these sums have 0.32 states per eV and atom at the Fermi level.", "The resistivity times λ is 11.4 × 10⁻¹⁶ Ω m² along b, 13.0 along a and 16.1 along c, with a harmonic mean of 13.2."]}, "run_times": {"this_property": ["r²SCAN single point with band energies (8 atoms, 420 k-points, bands at 130 k-points): 16 s on 4 vCPUs (AMD EPYC).", "r²SCAN single point with band energies, 4 runs (8 atoms, 420 k-points): from 9 s (bands at 333 k-points) to 17 s (bands at 815 k-points) on 16 vCPUs (AMD EPYC), summing to 49 s.", "BoltzTraP2, band interpolation and Boltzmann transport, 3 runs (8 atoms, 7 bands): from 9 s (130 irreducible k-points) to 16 s (815 irreducible k-points) on 4 vCPUs (AMD EPYC), summing to 36 s.", "Together these used 17 vCPU-minutes."]}}